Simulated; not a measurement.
{"formula": "ZrTiO4", "space_group": "P2/c", "property": "core-level shift in X-ray photoemission", "of": {"line": "O 1s", "reference": "IrO₂, in space group 136"}, "method": {"name": "r²SCAN without spin–orbit coupling, with a core electron taken out of one atom in a supercell of 48 atoms, and the valence electrons relaxed (ΔSCF). Our own script subtracts the reference crystal's result", "program": "VASP 6.6.1, with our DFT code and pydefect 0.10.1 for a charged supercell's images", "known_error": "In our tests on 16 lines of oxides with a gap, 11 shifts were 0.4 to 1.5 eV above the measured ones, by 1.1 on average, and the others, which were Ti's and those of the narrow-gap Bi₂O₂Se, were up to 0.8 below them."}, "notes": ["The hole leaves the supercell charged. The screening part includes a correction of +0.46 eV for its periodic images, with the electrons' permittivity of 5.4 to 6.1 that our DFT code gives in r²SCAN.", "Counted from the valence band's top, as the known error's measurements of such crystals are too, a shift tells as much of that top as of the atom's charge. Counted from the Fermi level, as most spectra are, the line would lie higher by up to that top's real distance from the conduction band. The top is r²SCAN's, whose error differs between kinds of state, so a small shift between two crystals with unlike tops may be the functional's.", "The sites of O are numbered as the structure lists them, and a value without a site is the mean over its atoms.", "A positive shift is a higher binding energy than the reference's. The initial-state part is from the level's depth in the ground state, and the screening part is positive where the hole is screened less well than in the reference. Satellites, vibrations and surfaces are left out.", "The level's depth is from the crystal's own cell, and the screening part from two runs of the supercell with the same settings, with the hole and without. There the hole's atom is a species of its own, and the others may have softer PAW files.", "The reference was calculated at its measured structure.", "The remaining notes are on the crystal's structure and ground state.", "In a wide-gap oxide of Ti, V, Nb, Ta, Mo or W, the gap in r²SCAN is typically 0 to 15% below the measured edge of absorption, by our tests."], "values": {"binding_energy_from_the_valence_band_top_eV": 527.7, "binding_energy_shift_eV": -2.3, "initial_state_part_eV": -3.56, "screening_part_eV": 1.26, "binding_energy_from_the_valence_band_top_by_site_eV": {"O1": 527.58, "O2": 527.82}, "binding_energy_shift_by_site_eV": {"O1": -2.42, "O2": -2.18}, "initial_state_part_by_site_eV": {"O1": -3.67, "O2": -3.45}, "screening_part_by_site_eV": {"O1": 1.25, "O2": 1.27}, "counted_from": "the valence band's top", "reference_counted_from": "the Fermi level"}, "structure": {"cell": {"a": 4.901, "b": 5.186, "c": 5.047, "beta": 97.34}, "sites": [["Zr", "2e", 0, 0.237, 0.25], ["Ti", "2f", 0.5, 0.6948, 0.25], ["O", "4g", 0.239, 0.0776, 0.5915], ["O", "4g", 0.2558, 0.4355, 0.9941]], "relaxed_in": "r²SCAN", "starting_structure": "a calculated one from the Alexandria database"}, "ground_state": {"method": "r²SCAN", "program": "our DFT code", "energy_above_hull_meV_per_atom": 5, "magnetic_order": "none"}, "run_times": {"this_property": ["Our DFT code, r²SCAN DFPT permittivity and Born charges with their ground state (12 atoms, 90 k-points, further k-points of its own for the field's response): 7 s on 16 vCPUs (AMD EPYC).", "pydefect, image-charge correction: 1 s on 4 vCPUs (Intel Xeon).", "Its runs, timed or not, include those on its reference."]}}